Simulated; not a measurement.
{"formula": "Cd4Te3Se", "space_group": "Pmm2", "property": "lattice thermal conductivity", "of": {"temperature_K": 300}, "method": {"name": "the phonons' Boltzmann equation with three-phonon, four-phonon and isotope scattering, and wave-like tunnelling between branches, on forces from r²SCAN+rVV10", "program": "The DFT code, phono3py 4.13 and FourPhonon 1.3, with our own scripts for the force constants", "known_error": "In our test of r²SCAN near 300 K on 44 crystals that are bonded in three dimensions, it lay typically 13% above single crystals' measured values and 50% above polycrystals', and one in ten was off by a factor of 2."}, "notes": ["Te and Se are ordered here on sites with like surroundings, over which a real sample may mix them at random. The conductivity is the ordered model's. Scattering by disorder is left out, so the disordered alloy's may be several times lower, above all where it mixes unlike masses.", "The conductivity is a mean over directions, for the perfect lattice as it is at 0 K, whether or not that survives to this temperature.", "The force constants were fitted to the forces in 178 randomly displaced supercells, with Born charges found by perturbation theory with r²SCAN.", "The strongest bonds set the cubic forces' share, which says little of a loosely held atom.", "The carriers' medians are weighted by the heat that each mode carries, and that of the free path needn't be the product of the other two. These medians follow whichever modes still carry the heat, so more scattering can raise them.", "Branches are counted from the lowest at each wavevector.", "The phonons' mesh has 1,155 wavevectors, and a listed mode's share of the heat is that of all its equivalent wavevectors together. The modes nearest Γ also stand for the longer waves that the mesh misses, so their shares, and those of the lowest frequencies, depend on the mesh. The four-phonon rates are sampled at random, so the lifetime and share of a mode that is scattered mostly that way can be far off.", "Tunnelling between branches is in the conductivity, and is left out of the shares of the heat and of the medians. Tunnelling isn't calculated again for any figure in grains, with one isotope or without four-phonon scattering.", "The grains' walls are taken to scatter every phonon.", "Wavevectors q are in the reciprocal axes of the conventional cell.", "The values leave out spin–orbit coupling.", "The remaining notes are on the crystal's structure and ground state.", "Without spin–orbit coupling, a narrow gap in r²SCAN+rVV10 of a compound of Sb, Te, Hg or Tl can be too wide as well as too narrow.", "With spin–orbit coupling a gap in r²SCAN+rVV10 is usually too narrow, so it needn't be nearer the real one than the gap without."], "values": {"conductivity_W_per_m_K": 3.8, "conductivity_by_axis_W_per_m_K": {"a": 4.0, "b": 3.6, "c": 3.7}, "isotopically_pure_conductivity_W_per_m_K": 3.8, "conductivity_in_100_nm_grains_W_per_m_K": 1.8, "lattice_thermal_diffusivity_mm2_per_s": 3.1, "isochoric_heat_capacity_MJ_per_m3_K": 1.22, "heat_carriers": {"median_free_path_nm": 160, "median_speed_km_per_s": 1.7, "median_lifetime_ps": 89, "percent_of_heat_capacity_that_carries_half_the_heat": 0.56}, "frequency_below_which_heat_is_carried_cm-1": {"50%": 22, "90%": 57}, "percent_of_heat_by_frequency_cm-1": {"0 to 10": 10, "10 to 20": 34, "20 to 30": 29, "30 to 40": 8, "40 to 50": 6, "50 to 60": 4, "60 to 70": 2, "70 to 80": 2, "80 to 90": 2, "over 90": 4}, "percent_of_heat_by_branch": {"1": 24, "2": 28, "3": 25, "4": 2, "5": 2, "6": 2, "7 to 24": 18}, "modes_that_carry_the_most_heat": [{"branch": 3, "at": "q = (1/15, 0, 0)", "equivalent_wavevectors": 2, "frequency_cm-1": 17, "speed_km_per_s": 3.3, "lifetime_ps": 300, "percent_of_heat": 4.5}, {"branch": 3, "at": "q = (0, 1/7, 0)", "equivalent_wavevectors": 2, "frequency_cm-1": 17, "speed_km_per_s": 3.3, "lifetime_ps": 240, "percent_of_heat": 3.9}, {"branch": 3, "at": "q = (1/15, 1/7, 0)", "equivalent_wavevectors": 4, "frequency_cm-1": 23, "speed_km_per_s": 3.1, "lifetime_ps": 160, "percent_of_heat": 3.6}, {"branch": 3, "at": "q = (0, 0, 1/11)", "equivalent_wavevectors": 2, "frequency_cm-1": 15, "speed_km_per_s": 3.1, "lifetime_ps": 230, "percent_of_heat": 2.8}, {"branch": 3, "at": "q = (1/15, 0, 1/11)", "equivalent_wavevectors": 4, "frequency_cm-1": 24, "speed_km_per_s": 3.5, "lifetime_ps": 92, "percent_of_heat": 2.6}, {"branch": 2, "at": "q = (1/15, 0, 0)", "equivalent_wavevectors": 2, "frequency_cm-1": 10, "speed_km_per_s": 1.9, "lifetime_ps": 400, "percent_of_heat": 2.0}, {"branch": 3, "at": "q = (1/15, 1/7, 1/11)", "equivalent_wavevectors": 8, "frequency_cm-1": 28, "speed_km_per_s": 3.0, "lifetime_ps": 53, "percent_of_heat": 2.0}, {"branch": 3, "at": "q = (0, 1/7, 1/11)", "equivalent_wavevectors": 4, "frequency_cm-1": 26, "speed_km_per_s": 3.5, "lifetime_ps": 68, "percent_of_heat": 2.0}], "heat_capacity_weighted_anharmonic_linewidth_percent_of_frequency": 3.1, "cubic_forces_at_classical_thermal_displacements_percent_of_harmonic": 24, "four_phonon_percent_of_heat_carrying_phonons_scattering": 29, "tunnelling_percent_of_conductivity": 3}, "structure": {"cell": {"a": 4.538, "b": 9.084, "c": 6.394}, "sites": [["Cd", "1a", 0, 0, 0], ["Cd", "1b", 0, 0.5, 0.0353], ["Cd", "2h", 0.5, 0.2618, 0.5], ["Te", "1c", 0.5, 0, 0.2603], ["Te", "2g", 0, 0.2581, 0.7595], ["Se", "1d", 0.5, 0.5, 0.2581]], "relaxed_in": "r²SCAN+rVV10", "starting_structure": "a calculated one from the Materials Project"}, "ground_state": {"method": "r²SCAN+rVV10", "program": "dft", "energy_above_hull_meV_per_atom": 8, "magnetic_order": "none"}, "notes_on_the_results": {"notes": ["The conductivity would be 48% higher without four-phonon scattering, and unchanged in the relaxation-time approximation.", "Our own correction for the longest sound waves, which phono3py's mesh samples poorly, gives 14% of the conductivity.", "A separate calculation of its harmonic spectrum, by frozen waves, found no imaginary mode at its own wavevectors."]}, "run_times": {"this_property": ["Drawing of randomly displaced supercells: 1 s on 4 vCPUs (Intel Xeon).", "r²SCAN+rVV10 single point, 174 runs: from 7 s (24 atoms, 12 k-points) to 52 s (40 atoms, 8 k-points) on 16 vCPUs (AMD EPYC), summing to 46 min.", "r²SCAN+rVV10 single point, 8 runs (24 atoms, 8 k-points): 14 to 32 s each on 4 vCPUs (AMD EPYC), summing to 3.5 min.", "r²SCAN DFPT permittivity and Born charges with their ground state (8 atoms, 96 k-points, 576-point k-mesh for the density and further k-points of its own for the field's response): 66 s on 16 vCPUs (AMD EPYC).", "phono3py and FourPhonon, phonon Boltzmann transport with three-phonon scattering and randomly sampled four-phonon processes, after a fit of force constants to given forces (8 atoms, 1,155 three-phonon q-points): 1.8 min on 16 vCPUs (AMD EPYC).", "Together these used 13 vCPU-hours."]}}